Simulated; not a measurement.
{"formula": "Pd2Cu3Zn4", "space_group": "C2/m", "property": "Bader charges", "method": {"name": "r²SCAN, with Bader's analysis of the density", "program": "our DFT code", "known_error": "In our tests on over 100 crystals, our DFT code's and VASP's mean charges of an element differed by 0.01 e in the median, and by about 0.3 e at most, in perchlorates, where our DFT code's match a calculation with all the electrons."}, "notes": ["Sites are numbered by element in the order of the structure's list, and are given only where an element's atoms differ by 0.05 e or more.", "A Bader charge is not an oxidation state: in a salt it's usually smaller, and in an alloy it also counts how the atoms share the space.", "Our own script averages the atoms' charges, and gives any maximum of the density on a bond between two like atoms of a non-metal or metalloid to those atoms.", "Electrons between the atoms, as in an electride, count as an atom's unless the density has a maximum there."], "structure": {"cell": {"a": 8.05, "b": 3.827, "c": 7.907, "beta": 104.58}, "sites": [["Pd", "4i", 0.3322, 0, 0.7813], ["Cu", "2a", 0, 0, 0], ["Cu", "4i", 0.3367, 0, 0.4419], ["Zn", "4i", 0.0098, 0, 0.341], ["Zn", "4i", 0.3357, 0, 0.1132]], "relaxed_in": "r²SCAN", "starting_structure": "a calculated one from the Alexandria database"}, "values": {"mean_charges_e": {"Pd": -0.6, "Cu": -0.01, "Zn": 0.31}, "charges_of_unlike_sites_e": {"Zn1": 0.28, "Zn2": 0.34}, "mean_basin_volumes_Å3": {"Pd": 16.8, "Cu": 12.3, "Zn": 11.8}}, "ground_state": {"method": "r²SCAN", "program": "our DFT code", "energy_above_hull_meV_per_atom": 26, "magnetic_order": "none"}, "run_times": {"this_property": ["Our DFT code, r²SCAN single point with Bader charges (9 atoms, 768 k-points): 21 s on 16 vCPUs (AMD EPYC)."]}}